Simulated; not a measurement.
{"formula": "Cs3RbOCl2", "space_group": "Immm", "property": "band gap", "method": {"name": "HSE06, without phonons or spin–orbit coupling, but for the values that name the coupling", "program": "dft", "known_error": "In our tests on 150 semiconductors to which it gave 1 to 4 eV, HSE06 missed the measured gap by 0.3 eV on average, and was up to about 1 eV too narrow in ionic ones."}, "structure": {"cell": {"a": 5.406, "b": 5.592, "c": 17.289}, "sites": [["Cs", "2a", 0, 0, 0], ["Cs", "4j", 0.5, 0, 0.3409], ["Rb", "2c", 0.5, 0.5, 0], ["O", "2d", 0.5, 0, 0.5], ["Cl", "4j", 0.5, 0, 0.135]], "relaxed_in": "r²SCAN+rVV10", "starting_structure": "a calculated one from the Alexandria database"}, "values": {"band_gap_eV": 1.69, "gap_type": "direct", "valence_top_at": "Γ", "conduction_bottom_at": "Γ", "least_direct_gap_eV": 1.69, "band_gap_with_spin_orbit_eV": 1.69}, "ground_state": {"method": "r²SCAN+rVV10", "program": "dft", "energy_above_hull_meV_per_atom": 58, "band_gap_eV": 0.77, "magnetic_order": "none"}, "notes_on_the_results": {"notes": ["Spin–orbit coupling doesn't change the gap in r²SCAN on this structure, and so is taken not to change HSE06's."]}, "run_times": {"this_property": ["HSE06 single point with band energies (7 atoms, 64 k-points, bands at 1 k-point): 16 s on 16 vCPUs (Intel Xeon).", "r²SCAN single point, 2 runs (7 atoms): 7 s (36 k-points) and 7 s (147 k-points) on 4 vCPUs.", "r²SCAN single point with band energies, 2 runs (7 atoms, 120 k-points): 18 s (bands at 4 k-points) and 40 s (bands at 91 k-points) on 4 vCPUs (Intel Xeon).", "r²SCAN+SOC single point with band energies (7 atoms, 64 k-points, with a search for the band edges over many further k-points): 12 s on 16 vCPUs (Intel Xeon).", "Together these used 12 vCPU-minutes.", "Of these, the runs added for a study of the band edges with spin–orbit coupling (methods run: r²SCAN, r²SCAN+SOC) used 8.0 vCPU-minutes.", "A calculation may also rest on runs that weren't added for it."]}}